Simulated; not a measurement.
{"formula": "Sr3ZnGa", "space_group": "Cmcm", "property": "plasma frequency and Fermi velocity", "method": {"name": "r²SCAN+rVV10", "program": "The DFT code and BoltzTraP2 26.3.1", "known_error": "In our tests on 28 metals, its plasma frequencies missed the measured ones by 13% in the median and were mostly too high, most of all in the magnets Fe and FeSn, at 1.7 and 2.6 times the measured."}, "notes": ["The sums over the Fermi surface are at 300 K, without spin–orbit coupling. The plasma frequency is Drude's, unscreened. All electrons are taken to have one mean free path λ, which isn't calculated. Correlations that make electrons heavier are left out."], "caution": "Some of these results are doubtful; see the notes after them.", "structure": {"cell": {"a": 5.529, "b": 21.927, "c": 5.525}, "sites": [["Sr", "4c", 0, 0.0789, 0.25], ["Sr", "4c", 0, 0.2494, 0.25], ["Sr", "4c", 0, 0.4199, 0.25], ["Zn", "4c", 0, 0.6629, 0.25], ["Ga", "4c", 0, 0.839, 0.25]], "relaxed_in": "r²SCAN+rVV10", "starting_structure": "a calculated one from the Alexandria database"}, "values": {"plasma_frequency_eV": 2.58, "rms_fermi_velocity_1e5_m_per_s": 3.6, "resistivity_times_mean_free_path_1e-16_ohm_m2": 31.1, "lowest_plasma_frequency_eV": 2.37, "highest_plasma_frequency_eV": 2.95, "resistivity_times_mean_free_path_along_best_axis_1e-16_ohm_m2": 27.9, "resistivity_times_mean_free_path_along_worst_axis_1e-16_ohm_m2": 34.9}, "ground_state": {"method": "r²SCAN+rVV10", "program": "dft", "energy_above_hull_meV_per_atom": 23, "magnetic_order": "none"}, "notes_on_the_results": {"notes": ["The plasma frequency is 2.95 eV along b, 2.39 along c and 2.37 along a, with a root mean square of 2.58. On their own k-mesh, these sums have 0.66 states per eV and atom at the Fermi level.", "The resistivity times λ is 27.9 × 10⁻¹⁶ Ω m² along b, 31.4 along c and 34.9 along a, with a harmonic mean of 31.1.", "A check of the slopes at some points suggests that the interpolation makes the plasma frequency about 5% too low."]}, "run_times": {"this_property": ["r²SCAN+rVV10 single point with band energies, 20 runs (10 atoms, 128 k-points): from 12 s (bands at 56 k-points) to 85 s (bands at 2,380 k-points) on 16 vCPUs (AMD EPYC), summing to 17 min.", "BoltzTraP2, band interpolation and Boltzmann transport, 5 runs (10 atoms): from 3 s (9 bands, 56 irreducible k-points) to 24 s (10 bands, 1,938 irreducible k-points) on 4 vCPUs (Intel Xeon), summing to 41 s.", "BoltzTraP2, band interpolation and Boltzmann transport, 2 runs (10 atoms, 10 bands): 2.0 min (5,213 irreducible k-points) and 14 min (14,280 irreducible k-points) on 32 vCPUs.", "Together these used 13 vCPU-hours."]}}